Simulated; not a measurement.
{"material": "Er on AlGaSb₂(001)", "family": "semiconductors under one contact", "design": {"semiconductor": "AlGaSb2", "face": "(001)", "contact": "Er"}, "name": "Er on AlGaSb₂(001)", "semiconductor": "AlGaSb2", "semiconductor_face": "(001)", "contact": "Er", "contact_structure": "hcp", "contact_space_group": "P6_3/mmc", "spin": "none, so any magnetic order is left out", "terminating_element": null, "segregated_element": null, "method": "Periodic cells of alternating semiconductor and contact, each with two interfaces and its own orientation of the contact, which takes the strain. The learned potential PET-MAD chose each cell's endings and arrangement. Our DFT code then relaxed all but the semiconductor's middle in r²SCAN (PAW, 480 eV). A barrier joins r²SCAN's Fermi level to the bulk's HSE06 band edges through the electrostatic potential in that middle, with spin–orbit coupling in the valence edge. It and the interface energy are means of the cell's two interfaces. The interface energy is against the bulk semiconductor and the strained contact, whose strain energy is the learned potential's, at the chemical potentials given, which are in the middle of any range that is left free, and against the pure element for any added atoms. That with no reservoir has each cell at the potentials that favour it least, of those that the two crystals allow with the difference between the two mixed elements held as given. A relaxation has settled once its forces are under 0.12 eV/Å and the next step promises under 0.03 eV, or once they are under 0.35 eV/Å and two steps have gained under 0.03 eV.", "check_against_measurements": {"summary": "The calculated electron barriers were compared with 84 published values, for cleanly laid metals and a few silicides on 16 semiconductors, and their difference between two semiconductors under one contact was 0.42 eV off (root mean square), or 0.38 eV without two partly finished cases. Diamond, SiC, GaN and ZnO were then set aside, as their barriers had been 0.6 to 1.2 eV off in separate checks of changing the contact, and on the other eleven it was 0.30 eV off, against 0.58 eV for predicting none, with barriers that were 0.16 eV too low on average, and nearly 0.4 eV on ZnS, ZnTe and CdTe. The difference between two contacts on one III–V crystal was worse than predicting none, and so was that between two nitrides or other such compounds on Si or Ge. On Ge, counting a later comparison, six of the seven contacts that were calculated under 0.35 eV measure 0.49 to 0.60. The ordered alloys, InAs, GaSb, AlSb, AlP, BP, BAs, BeTe, CdSe, the polar faces of CdS, compound contacts on any of these but Si and Ge, hole barriers, interface energies and the effect of changing the face are unchecked.", "properties": {"electron barrier": {"bar": "missed, with an error in a change of 0.42 eV, against a bar of 0.40 and 1.50 for predicting no change, once two partly finished cases are counted", "least_change_taken_as_resolved": "0.45 eV"}}, "failed": {"a barrier's change between two contacts on one III–V crystal": "an error in a change of 0.22 eV, against a bar of 0.40 and 0.17 for predicting no change", "a barrier's change between two nitrides or other such compounds on Si or Ge": "an error in a change of 0.36 eV, against a bar of 0.40 and 0.26 for predicting no change"}}, "known_limit": "Where our DFT code holds a lanthanide's 4f shell in the core, it uses pslibrary's PAW files with an added f projector. That projector was set by agreement with VASP, so a repeat in VASP isn't wholly independent.", "notes": ["the 4f electrons of Er are held in the core, as for a trivalent atom", "every interface is clean and at 0 K; the search lets the outer 3 to 4 Å of each crystal mix, which for a reactive metal can take up most or all of the contact, as that may be only 11 Å thick", "the search is short and can miss the lowest arrangement, and the barriers have no image lowering or band bending", "the k-mesh is shifted to leave out the zone's centre, so states at a band's very edge aren't sampled; a negative barrier means that the Fermi level lies in the band, and its size is rough", "VASP supplied the band edges' small steps from the k-mesh to the true extrema, and the spin–orbit shift", "the learned potential was given Y in place of Er", "the two mixed elements' chemical potentials differ as the energies of formation of AlSb and GaSb do, or as nearly as the contact allows", "AlGaSb₂ is an ordered crystal, which stands for the alloy with equal parts", "a parent compound's calculated gap is 0.2 to 0.4 eV too narrow, so this crystal's is probably narrower than the real alloy's"], "caution": "Some of these results are doubtful; see the notes after them.", "electron_barrier_eV": 0.01, "hole_barrier_eV": 0.84, "hse06_band_gap_eV": 0.85, "interface_energy_J_per_m2": null, "interface_energy_with_no_reservoir_J_per_m2": null, "values_are": "means over the cells", "cells_without_a_result": 0, "barrier_standard_error_eV": 0.2, "barrier_standard_error_is": "from the difference between a cell's two interfaces", "chemical_potentials_against_the_elements_eV": {"Al": -0.3, "Ga": -0.23, "Sb": -0.23, "Er": 0.0}, "cells": [{"contact_face": "(0001)", "contact_strains_percent": [-0.7, -4.4], "area_angstrom2": 95.0, "formula": "Al20Er56Ga20Sb45", "electron_barrier_eV": -0.12, "hole_barrier_eV": 0.97, "interface_energy_J_per_m2": null, "rough_electron_barriers_at_the_semiconductors_upper_and_lower_faces_from_the_field_in_its_middle_eV": [-0.3, 0.06], "depth_of_the_deepest_atom_whose_bonding_differs_from_the_bulks_angstrom": 4.6, "k_mesh": [4, 2, 1], "largest_force_eV_per_angstrom": 0.047, "relaxation_settled": true, "thickest_mixed_layer_angstrom": 5.2, "contact_atoms": 56, "contact_atoms_over_3.6_angstrom_from_the_semiconductors": 18, "structure_from_the_learned_potential": {"lattice_angstrom": [[4.358, 4.358, 0.0], [-13.075, 8.716, 0.0], [5.66, -1.238, 43.347]], "species": ["Er", "Er", "Er", "Er", "Er", "Er", "Er", "Er", "Er", "Sb", "Sb", "Sb", "Sb", "Sb", "Er", "Er", "Er", "Er", "Er", "Er", "Er", "Er", "Er", "Er", "Al", "Al", "Al", "Al", "Al", "Sb", "Sb", "Sb", "Sb", "Sb", "Ga", "Ga", "Ga", "Ga", "Ga", "Sb", "Sb", "Sb", "Sb", "Sb", "Al", "Al", "Al", "Al", "Al", "Sb", "Sb", "Sb", "Sb", "Sb", "Ga", "Ga", "Ga", "Ga", "Ga", "Sb", "Sb", "Sb", "Sb", "Sb", "Al", "Al", "Al", "Al", "Al", "Sb", "Sb", "Sb", "Sb", "Sb", "Ga", "Ga", "Ga", "Ga", "Ga", "Sb", "Sb", "Sb", "Sb", "Sb", "Al", "Al", "Al", "Al", "Al", "Sb", "Sb", "Sb", "Sb", "Sb", "Er", "Er", "Er", "Er", "Ga", "Er", "Ga", "Sb", "Ga", "Er", "Er", "Ga", "Er", "Sb", "Er", "Er", "Ga", "Sb", "Sb", "Sb", "Er", "Er", "Er", "Er", "Er", "Er", "Er", "Er", "Er", "Er", "Er", "Er", "Er", "Er", "Er", "Er", "Er", "Er", "Er", "Er", "Er", "Er", "Er", "Er", "Er", "Er", "Er"], "cartesian_positions_angstrom": [[-1.118, 7.575, -17.454], [-7.9, 5.744, -17.419], [1.484, 5.158, -17.284], [-10.433, 8.164, -17.256], [-9.196, 11.29, -17.187], [0.316, 1.971, -17.122], [-6.743, 8.952, -17.208], [-2.089, 4.267, -17.177], [-4.442, 6.576, -17.261], [-13.056, 8.725, -14.706], [-8.704, 8.749, -14.739], [-0.019, 4.31, -14.693], [-4.32, 4.388, -14.758], [-4.402, 8.678, -14.766], [-2.173, 6.539, -14.039], [-2.176, 2.178, -13.984], [2.187, 2.176, -13.96], [-6.546, 6.528, -14.039], [-6.534, 10.89, -13.995], [-8.714, 13.071, -11.586], [-8.721, 8.713, -11.611], [0.006, 4.358, -11.589], [-4.355, 8.716, -11.641], [-4.366, 4.358, -11.632], [-2.18, 6.538, -11.064], [-6.537, 6.538, -11.069], [-2.182, 2.182, -11.031], [-10.892, 10.89, -11.01], [-6.532, 10.887, -11.037], [-8.702, 10.893, -9.248], [-8.701, 6.534, -9.268], [-0.0, 2.186, -9.244], [-4.356, 6.545, -9.28], [-0.007, 6.553, -9.261], [-8.715, 8.711, -7.663], [-4.359, 4.376, -7.667], [-4.358, 8.718, -7.668], [0.0, 0.003, -7.659], [-0.001, 4.376, -7.662], [-10.896, 8.716, -6.152], [-6.537, 4.358, -6.152], [-6.537, 8.716, -6.152], [2.179, 4.358, -6.152], [-2.179, 4.358, -6.152], [-6.537, 10.896, -4.608], [-2.179, 6.537, -4.608], [-6.537, 6.537, -4.608], [-10.896, 10.896, -4.608], [-2.179, 2.179, -4.608], [-8.716, 6.537, -3.064], [0.0, 6.537, -3.064], [-4.358, 6.537, -3.064], [-8.716, 10.896, -3.064], [0.0, 2.179, -3.064], [-8.716, 8.716, -1.532], [-4.358, 4.358, -1.532], [-4.358, 8.716, -1.532], [0.0, 0.0, -1.532], [0.0, 4.358, -1.532], [-10.896, 8.716, 0.0], [-6.537, 4.358, 0.0], [-6.537, 8.716, 0.0], [2.179, 4.358, 0.0], [-2.179, 4.358, 0.0], [-6.537, 10.896, 1.544], [-2.179, 6.537, 1.544], [-6.537, 6.537, 1.544], [-10.896, 10.896, 1.544], [-2.179, 2.179, 1.544], [-8.716, 6.537, 3.088], [0.0, 6.537, 3.088], [-4.358, 6.537, 3.088], [-8.716, 10.896, 3.088], [0.0, 2.179, 3.088], [-8.716, 8.716, 4.62], [-4.358, 4.358, 4.62], [-4.358, 8.716, 4.62], [0.0, 0.0, 4.62], [0.0, 4.358, 4.62], [-10.896, 8.716, 6.152], [-6.537, 4.358, 6.152], [-6.537, 8.716, 6.152], [2.179, 4.358, 6.152], [-2.179, 4.358, 6.152], [-6.508, 10.903, 7.639], [-2.143, 6.613, 7.69], [-6.494, 6.484, 7.719], [-10.963, 10.915, 7.651], [-2.22, 2.133, 7.674], [-4.298, 6.66, 9.351], [-8.734, 6.442, 9.344], [-8.825, 10.981, 9.315], [0.034, 6.629, 9.432], [-0.009, 2.15, 9.428], [-2.08, 4.397, 9.775], [-6.729, 8.756, 9.919], [-10.892, 8.684, 10.029], [2.072, 4.412, 10.249], [-4.915, 4.818, 11.413], [-3.47, 8.655, 11.827], [-5.773, 10.603, 12.083], [-6.31, 7.191, 12.425], [-2.468, 4.747, 12.447], [-8.697, 11.081, 12.481], [-0.156, 2.203, 12.695], [-10.774, 8.926, 12.828], [-0.156, 6.588, 12.944], [2.029, 4.331, 13.339], [-4.468, 5.917, 14.388], [-8.768, 7.166, 14.463], [-12.155, 8.502, 14.828], [-2.544, 8.349, 14.911], [-7.211, 9.873, 15.053], [-2.086, 3.855, 14.918], [-10.312, 10.625, 15.658], [-1.302, 0.992, 16.314], [-5.076, 9.016, 17.155], [0.016, 3.946, 17.157], [-3.947, 3.192, 17.196], [-2.705, 6.321, 17.348], [-7.287, 11.979, 17.506], [-6.236, 5.7, 17.481], [-8.44, 8.458, 17.688], [-2.175, 4.392, 20.104], [1.151, 5.418, 19.986], [-4.644, 6.979, 20.238], [-5.624, 3.541, 20.216], [-7.045, 9.457, 20.377], [-8.057, 6.023, 20.306], [-9.809, 11.493, 19.534], [-10.494, 8.335, 20.617], [0.132, 1.756, 19.839], [-3.595, 2.946, 23.079], [-0.241, 3.937, 23.004], [-6.012, 5.399, 23.169], [-2.681, 6.42, 23.119], [-8.386, 7.838, 23.3], [-5.093, 8.888, 23.204], [-10.865, 10.358, 23.137], [-7.538, 11.297, 23.323], [-1.168, 0.554, 22.892]]}, "structure_relaxed_in_r2scan": {"lattice_angstrom": [[4.358, 4.358, 0.0], [-13.075, 8.716, 0.0], [5.557, -1.219, 42.719]], "species": ["Er", "Er", "Er", "Er", "Er", "Er", "Er", "Er", "Er", "Sb", "Sb", "Sb", "Sb", "Sb", "Er", "Er", "Er", "Er", "Er", "Er", "Er", "Er", "Er", "Er", "Al", "Al", "Al", "Al", "Al", "Sb", "Sb", "Sb", "Sb", "Sb", "Ga", "Ga", "Ga", "Ga", "Ga", "Sb", "Sb", "Sb", "Sb", "Sb", "Al", "Al", "Al", "Al", "Al", "Sb", "Sb", "Sb", "Sb", "Sb", "Ga", "Ga", "Ga", "Ga", "Ga", "Sb", "Sb", "Sb", "Sb", "Sb", "Al", "Al", "Al", "Al", "Al", "Sb", "Sb", "Sb", "Sb", "Sb", "Ga", "Ga", "Ga", "Ga", "Ga", "Sb", "Sb", "Sb", "Sb", "Sb", "Al", "Al", "Al", "Al", "Al", "Sb", "Sb", "Sb", "Sb", "Sb", "Er", "Er", "Er", "Er", "Ga", "Er", "Ga", "Sb", "Ga", "Er", "Er", "Ga", "Er", "Sb", "Er", "Er", "Ga", "Sb", "Sb", "Sb", "Er", "Er", "Er", "Er", "Er", "Er", "Er", "Er", "Er", "Er", "Er", "Er", "Er", "Er", "Er", "Er", "Er", "Er", "Er", "Er", "Er", "Er", "Er", "Er", "Er", "Er", "Er"], "cartesian_positions_angstrom": [[-1.067, 7.53, -17.362], [-7.85, 5.727, -17.297], [1.536, 5.105, -17.177], [-10.398, 8.097, -17.214], [-9.174, 11.249, -17.066], [0.363, 1.956, -17.028], [-6.716, 8.93, -17.128], [-2.061, 4.252, -17.093], [-4.41, 6.572, -17.173], [-13.065, 8.729, -14.664], [-8.71, 8.759, -14.725], [-0.031, 4.289, -14.676], [-4.301, 4.406, -14.742], [-4.433, 8.657, -14.747], [-2.163, 6.571, -14.001], [-2.212, 2.173, -13.937], [2.187, 2.189, -13.925], [-6.553, 6.495, -14.006], [-6.522, 10.899, -13.966], [-8.72, 13.067, -11.638], [-8.748, 8.704, -11.687], [0.044, 4.37, -11.653], [-4.328, 8.725, -11.712], [-4.401, 4.35, -11.706], [-2.187, 6.493, -11.074], [-6.532, 6.572, -11.081], [-2.172, 2.221, -11.019], [-10.896, 10.881, -11.023], [-6.539, 10.86, -11.037], [-8.714, 10.884, -9.257], [-8.704, 6.531, -9.276], [0.007, 2.186, -9.25], [-4.361, 6.54, -9.292], [-0.014, 6.549, -9.267], [-8.716, 8.702, -7.673], [-4.36, 4.373, -7.679], [-4.356, 8.711, -7.682], [0.0, -0.005, -7.672], [-0.0, 4.37, -7.67], [-10.896, 8.716, -6.152], [-6.537, 4.358, -6.152], [-6.537, 8.716, -6.152], [2.179, 4.358, -6.152], [-2.179, 4.358, -6.152], [-6.537, 10.896, -4.608], [-2.179, 6.537, -4.608], [-6.537, 6.537, -4.608], [-10.896, 10.896, -4.608], [-2.179, 2.179, -4.608], [-8.716, 6.537, -3.064], [0.0, 6.537, -3.064], [-4.358, 6.537, -3.064], [-8.716, 10.896, -3.064], [0.0, 2.179, -3.064], [-8.716, 8.716, -1.532], [-4.358, 4.358, -1.532], [-4.358, 8.716, -1.532], [0.0, 0.0, -1.532], [0.0, 4.358, -1.532], [-10.896, 8.716, 0.0], [-6.537, 4.358, 0.0], [-6.537, 8.716, 0.0], [2.179, 4.358, 0.0], [-2.179, 4.358, 0.0], [-6.537, 10.896, 1.544], [-2.179, 6.537, 1.544], [-6.537, 6.537, 1.544], [-10.896, 10.896, 1.544], [-2.179, 2.179, 1.544], [-8.716, 6.537, 3.088], [0.0, 6.537, 3.088], [-4.358, 6.537, 3.088], [-8.716, 10.896, 3.088], [0.0, 2.179, 3.088], [-8.716, 8.716, 4.62], [-4.358, 4.358, 4.62], [-4.358, 8.716, 4.62], [0.0, 0.0, 4.62], [0.0, 4.358, 4.62], [-10.896, 8.716, 6.152], [-6.537, 4.358, 6.152], [-6.537, 8.716, 6.152], [2.179, 4.358, 6.152], [-2.179, 4.358, 6.152], [-6.535, 10.911, 7.664], [-2.097, 6.589, 7.736], [-6.507, 6.489, 7.744], [-10.993, 10.911, 7.696], [-2.174, 2.129, 7.722], [-4.301, 6.639, 9.345], [-8.761, 6.5, 9.382], [-8.853, 10.94, 9.353], [0.057, 6.488, 9.509], [0.044, 2.172, 9.584], [-2.147, 4.28, 9.813], [-6.699, 8.798, 9.924], [-10.964, 8.677, 10.105], [2.177, 4.385, 10.33], [-4.973, 4.883, 11.396], [-3.481, 8.556, 11.881], [-5.753, 10.65, 12.067], [-6.408, 7.228, 12.363], [-2.604, 5.319, 12.327], [-8.726, 11.08, 12.501], [-0.015, 2.026, 12.745], [-10.741, 8.882, 12.847], [-0.065, 6.728, 12.851], [1.965, 4.33, 13.412], [-4.586, 6.061, 14.416], [-8.734, 7.156, 14.412], [-12.116, 8.523, 14.846], [-2.526, 8.384, 14.884], [-7.264, 9.836, 15.003], [-2.163, 3.944, 14.63], [-10.356, 10.64, 15.755], [-1.304, 1.06, 16.194], [-5.041, 8.99, 17.012], [0.007, 4.081, 16.736], [-3.968, 3.267, 16.938], [-2.731, 6.367, 17.264], [-7.336, 11.878, 17.427], [-6.17, 5.753, 17.426], [-8.462, 8.366, 17.58], [-2.16, 4.355, 19.838], [1.2, 5.422, 19.584], [-4.632, 7.006, 20.047], [-5.564, 3.515, 19.971], [-7.011, 9.444, 20.153], [-8.09, 5.989, 20.068], [-9.729, 11.513, 19.508], [-10.494, 8.357, 20.341], [0.206, 1.818, 19.521], [-3.566, 2.969, 22.703], [-0.202, 3.978, 22.552], [-6.025, 5.414, 22.727], [-2.666, 6.442, 22.706], [-8.392, 7.868, 22.885], [-5.087, 8.931, 22.84], [-10.872, 10.389, 22.736], [-7.585, 11.349, 22.895], [-1.181, 0.612, 22.507]]}}, {"contact_face": "(0001)", "contact_strains_percent": [3.2, -0.7], "area_angstrom2": 57.0, "formula": "Al12Er31Ga14Sb27", "electron_barrier_eV": 0.14, "hole_barrier_eV": 0.71, "interface_energy_J_per_m2": null, "rough_electron_barriers_at_the_semiconductors_upper_and_lower_faces_from_the_field_in_its_middle_eV": [-0.22, 0.5], "k_mesh": [4, 4, 1], "largest_force_eV_per_angstrom": 0.051, "relaxation_settled": true, "thickest_mixed_layer_angstrom": 4.7, "contact_atoms": 31, "contact_atoms_over_3.6_angstrom_from_the_semiconductors": 10, "structure_from_the_learned_potential": {"lattice_angstrom": [[4.358, 4.358, 0.0], [-8.716, 4.358, 0.0], [3.588, -0.348, 43.581]], "species": ["Er", "Er", "Er", "Er", "Er", "Sb", "Sb", "Er", "Er", "Er", "Ga", "Al", "Ga", "Er", "Sb", "Al", "Er", "Al", "Sb", "Sb", "Sb", "Ga", "Ga", "Ga", "Sb", "Sb", "Sb", "Al", "Al", "Al", "Sb", "Sb", "Sb", "Ga", "Ga", "Ga", "Sb", "Sb", "Sb", "Al", "Al", "Al", "Sb", "Sb", "Sb", "Ga", "Ga", "Ga", "Sb", "Sb", "Sb", "Al", "Al", "Al", "Sb", "Sb", "Sb", "Er", "Er", "Er", "Ga", "Ga", "Ga", "Er", "Er", "Er", "Sb", "Sb", "Sb", "Er", "Er", "Er", "Er", "Er", "Er", "Er", "Er", "Er", "Er", "Er", "Er", "Er", "Er", "Er"], "cartesian_positions_angstrom": [[-5.64, 4.777, -17.648], [-1.766, 5.612, -17.638], [-4.525, 7.962, -17.52], [0.662, 3.052, -17.506], [-2.861, 2.147, -16.582], [-3.706, 5.196, -15.316], [0.05, 1.173, -15.106], [-6.292, 3.339, -14.554], [-5.975, 7.073, -14.238], [-0.842, 4.255, -14.186], [-3.075, 2.368, -13.429], [-3.576, 6.268, -12.372], [-5.698, 4.817, -12.121], [0.011, 0.872, -12.025], [1.22, 4.2, -11.931], [-0.858, 6.646, -11.866], [-2.307, 4.006, -10.598], [-6.412, 6.548, -10.428], [-4.037, 6.606, -9.337], [-0.024, 6.497, -9.289], [-0.101, 2.126, -9.176], [-4.411, 4.371, -7.75], [0.019, -0.045, -7.651], [0.015, 4.353, -7.687], [-6.537, 4.358, -6.152], [2.179, 4.358, -6.152], [-2.179, 4.358, -6.152], [-2.179, 6.537, -4.608], [-6.537, 6.537, -4.608], [-2.179, 2.179, -4.608], [-4.358, 2.179, -3.064], [-4.358, 6.537, -3.064], [0.0, 2.179, -3.064], [-4.358, 4.358, -1.532], [0.0, 0.0, -1.532], [0.0, 4.358, -1.532], [-6.537, 4.358, 0.0], [2.179, 4.358, 0.0], [-2.179, 4.358, 0.0], [-2.179, 6.537, 1.544], [-6.537, 6.537, 1.544], [-2.179, 2.179, 1.544], [-4.358, 2.179, 3.088], [-4.358, 6.537, 3.088], [0.0, 2.179, 3.088], [-4.358, 4.358, 4.62], [0.0, 0.0, 4.62], [0.0, 4.358, 4.62], [-6.537, 4.358, 6.152], [2.179, 4.358, 6.152], [-2.179, 4.358, 6.152], [-2.183, 6.539, 7.7], [-6.35, 6.542, 7.654], [-2.362, 2.177, 7.653], [0.002, 2.169, 9.06], [-4.315, 6.518, 9.472], [-4.408, 2.2, 9.465], [-6.646, 4.468, 10.386], [-2.085, 4.251, 10.342], [2.167, 4.37, 10.526], [0.001, 2.245, 11.761], [-4.307, 8.402, 12.485], [-0.096, 4.839, 12.444], [-2.164, 2.099, 13.877], [2.132, 2.324, 13.923], [-2.27, 6.506, 13.844], [-4.4, 4.376, 14.542], [-4.342, 8.739, 15.175], [-0.09, 4.338, 15.142], [-4.66, 6.545, 17.245], [-2.263, 4.129, 17.238], [-5.655, 3.205, 17.191], [0.57, 1.931, 17.418], [1.844, 4.98, 17.369], [-7.562, 3.921, 20.14], [-4.12, 4.725, 20.204], [-1.422, 2.211, 20.288], [2.104, 3.019, 20.344], [-0.532, 5.58, 20.117], [-6.045, 5.423, 23.344], [-2.561, 6.273, 23.059], [0.084, 3.635, 23.306], [3.623, 4.54, 23.106], [-3.458, 2.768, 23.092]]}, "structure_relaxed_in_r2scan": {"lattice_angstrom": [[4.358, 4.358, 0.0], [-8.716, 4.358, 0.0], [3.451, -0.454, 43.118]], "species": ["Er", "Er", "Er", "Er", "Er", "Sb", "Sb", "Er", "Er", "Er", "Ga", "Al", "Ga", "Er", "Sb", "Al", "Er", "Al", "Sb", "Sb", "Sb", "Ga", "Ga", "Ga", "Sb", "Sb", "Sb", "Al", "Al", "Al", "Sb", "Sb", "Sb", "Ga", "Ga", "Ga", "Sb", "Sb", "Sb", "Al", "Al", "Al", "Sb", "Sb", "Sb", "Ga", "Ga", "Ga", "Sb", "Sb", "Sb", "Al", "Al", "Al", "Sb", "Sb", "Sb", "Er", "Er", "Er", "Ga", "Ga", "Ga", "Er", "Er", "Er", "Sb", "Sb", "Sb", "Er", "Er", "Er", "Er", "Er", "Er", "Er", "Er", "Er", "Er", "Er", "Er", "Er", "Er", "Er"], "cartesian_positions_angstrom": [[-5.631, 4.764, -17.566], [-1.752, 5.634, -17.532], [-4.523, 7.936, -17.457], [0.698, 3.013, -17.392], [-2.853, 2.175, -16.539], [-3.679, 5.223, -15.274], [0.074, 1.131, -15.078], [-6.189, 3.324, -14.508], [-5.949, 7.073, -14.214], [-0.78, 4.225, -14.233], [-3.057, 2.422, -13.438], [-3.544, 6.33, -12.348], [-5.631, 4.811, -12.094], [0.15, 0.777, -12.048], [1.295, 4.197, -11.976], [-0.819, 6.603, -11.843], [-2.371, 3.9, -10.748], [-6.448, 6.507, -10.389], [-4.044, 6.625, -9.33], [-0.001, 6.488, -9.275], [-0.171, 2.128, -9.209], [-4.403, 4.379, -7.762], [0.009, -0.024, -7.655], [0.011, 4.336, -7.694], [-6.537, 4.358, -6.152], [2.179, 4.358, -6.152], [-2.179, 4.358, -6.152], [-2.179, 6.537, -4.608], [-6.537, 6.537, -4.608], [-2.179, 2.179, -4.608], [-4.358, 2.179, -3.064], [-4.358, 6.537, -3.064], [0.0, 2.179, -3.064], [-4.358, 4.358, -1.532], [0.0, 0.0, -1.532], [0.0, 4.358, -1.532], [-6.537, 4.358, 0.0], [2.179, 4.358, 0.0], [-2.179, 4.358, 0.0], [-2.179, 6.537, 1.544], [-6.537, 6.537, 1.544], [-2.179, 2.179, 1.544], [-4.358, 2.179, 3.088], [-4.358, 6.537, 3.088], [0.0, 2.179, 3.088], [-4.358, 4.358, 4.62], [0.0, 0.0, 4.62], [0.0, 4.358, 4.62], [-6.537, 4.358, 6.152], [2.179, 4.358, 6.152], [-2.179, 4.358, 6.152], [-2.187, 6.541, 7.743], [-6.354, 6.538, 7.694], [-2.355, 2.176, 7.702], [0.011, 2.165, 9.092], [-4.312, 6.467, 9.498], [-4.418, 2.229, 9.513], [-6.717, 4.458, 10.437], [-2.019, 4.23, 10.384], [2.211, 4.374, 10.55], [0.045, 2.27, 11.763], [-4.338, 8.403, 12.482], [-0.034, 4.874, 12.401], [-2.137, 2.087, 13.816], [2.179, 2.257, 13.869], [-2.203, 6.499, 13.829], [-4.323, 4.365, 14.488], [-4.322, 8.737, 15.126], [-0.035, 4.198, 15.04], [-4.636, 6.611, 17.212], [-2.196, 4.205, 17.159], [-5.69, 3.345, 17.12], [0.569, 1.904, 17.374], [1.76, 5.036, 17.3], [-7.604, 3.939, 20.04], [-4.097, 4.712, 20.012], [-1.416, 2.214, 20.132], [2.105, 3.036, 20.165], [-0.544, 5.602, 19.986], [-6.065, 5.385, 22.99], [-2.639, 6.238, 22.79], [0.034, 3.607, 23.0], [3.59, 4.515, 22.868], [-3.488, 2.73, 22.813]]}}], "notes_on_the_results": {"why_null": "Values of interface_energy_J_per_m2 and interface_energy_with_no_reservoir_J_per_m2 that aren't known to be sound are left out.", "notes": ["in cell 1 the two interfaces together are rich in the semiconductor's anions, as the search could choose among a face's endings and add atoms; a real contact with fewer to draw on could have another barrier", "at electron barriers under 0.15 eV the Fermi level is inside r²SCAN's own conduction band, whose electrons may hold the barrier up", "in all of its cells the two crystals have mixed, so the interface isn't abrupt: the barrier there is that of the mixed layer found, and not of the contact's own crystal and face, and the interface energy includes the heat of that reaction, as far as this thin cell and short search let it go", "the search could add or remove atoms at the chemical potentials given, as if from a reservoir", "the learned potential has this contact's own cell up to 4% from r²SCAN's, so its choice of cells, and the strain energy that the interface energy rests on, are less sure", "along (001) this ordered alloy is a stack of pure planes, and the search tried only three of each face's four endings, so which parent compound's layer meets the contact, and a surplus of up to a plane, may come from that limit or from only a slight preference"]}, "run_times": ["structure search with the learned potential PET-MAD, 2 runs (84 to 141 atoms): 571 to 762 s each on 16 vCPUs (AMD EPYC).", "r²SCAN relaxation in our DFT code, 2 runs (84 to 141 atoms): 113 to 505 s each on 16 vCPUs (Intel Xeon).", "r²SCAN single point in our DFT code (141 atoms): 771 s on 60 vCPUs (Intel Xeon).", "r²SCAN single point in our DFT code (84 atoms): 97 s on 16 vCPUs (Intel Xeon)."]}